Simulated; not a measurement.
{"formula": "Rb2CO3", "space_group": "P2_1/c", "property": "Seebeck coefficient against doping and temperature", "of": {"carriers": "holes"}, "method": {"name": "Boltzmann equation at a constant relaxation time, on HSE06's bands with spin–orbit coupling, as our own script fitted them to its levels and r²SCAN's", "program": "The DFT code and BoltzTraP2 26.3.1", "known_error": "In our only tests with gaps over 1 eV in r²SCAN, on three oxides and TiCoSb, whose gaps reach 2.2 eV, it fell short of all 14 measured coefficients, typically by a third. Our checks add no k-points between the lines that a note describes, so a value can occasionally be off by several times what they show, above all where many bands cross near an edge, as in a supercell."}, "notes": ["Each mass is that of one parabolic band with as many holes and the same conductivity or Seebeck coefficient.", "The values without an axis are for grains of all orientations side by side. In so low a symmetry the axes are the conductivity's principal ones, which are found anew at each doping and temperature.", "While one sign of carrier conducts, the coefficient depends on how the relaxation time changes with energy, and not on its length. The second set of values has scattering in proportion to the density of states, which in doped crystals missed measurements by more, nearly always falling short, and sometimes had the wrong sign.", "Doping only moves the Fermi level in the static crystal's bands, which is crude at 10²¹ per cm³. Phonon drag and polarons are left out, and whether the crystal can be so doped or so heated isn't calculated.", "The remaining notes are on the crystal's structure and ground state.", "The gap in r²SCAN is typically 20 to 30% too narrow, by our tests."], "caution": "Some of these results are doubtful; see the notes after them.", "structure": {"cell": {"a": 5.866, "b": 10.044, "c": 7.399, "beta": 98.32}, "sites": [["Rb", "4e", 0.2371, 0.2258, 0.474], ["Rb", "4e", 0.2596, 0.5824, 0.3102], ["C", "4e", 0.2521, 0.5823, 0.7401], ["O", "4e", 0.089, 0.6332, 0.8177], ["O", "4e", 0.2379, 0.0397, 0.1826], ["O", "4e", 0.4301, 0.6528, 0.7164]], "relaxed_in": "r²SCAN", "starting_structure": "a measured one from the Crystallography Open Database"}, "values": {"net_doping_per_cm3": [1e+18, 1e+19, 1e+20, 1e+21], "seebeck_coefficient_microvolt_per_K": {"300 K": [780, 582, 383, 183], "600 K": [817, 618, 420, 219], "900 K": [830, 631, 432, 230]}, "seebeck_coefficient_with_scattering_by_density_of_states_microvolt_per_K": {"300 K": [765, 566, 368, 169], "600 K": [808, 609, 411, 210], "900 K": [823, 625, 426, 224]}, "seebeck_coefficient_by_axis_microvolt_per_K": {"best conducting": {"300 K": [786, 587, 388, 188], "600 K": [815, 617, 418, 216], "900 K": [826, 628, 429, 227]}, "second": {"300 K": [757, 558, 359, 158], "600 K": [809, 610, 412, 212], "900 K": [828, 630, 431, 230]}, "third": {"300 K": [839, 641, 442, 243], "600 K": [854, 655, 456, 254], "900 K": [852, 654, 455, 252]}}, "conductivity_over_relaxation_time_1e18_per_ohm_m_s": {"300 K": [0.002, 0.02, 0.2, 1.8], "600 K": [0.0012, 0.012, 0.12, 1.1], "900 K": [0.00084, 0.0083, 0.083, 0.78]}, "conductivity_over_relaxation_time_by_axis_1e18_per_ohm_m_s": {"best conducting": {"300 K": [0.0039, 0.039, 0.38, 3.6], "600 K": [0.0023, 0.023, 0.23, 2.2], "900 K": [0.0016, 0.016, 0.16, 1.5]}, "second": {"300 K": [0.0019, 0.019, 0.18, 1.6], "600 K": [0.00097, 0.0097, 0.096, 0.88], "900 K": [0.00066, 0.0066, 0.065, 0.61]}, "third": {"300 K": [0.00037, 0.0037, 0.037, 0.38], "600 K": [0.00033, 0.0033, 0.033, 0.32], "900 K": [0.00026, 0.0026, 0.026, 0.25]}}, "fermi_level_below_the_valence_band_top_eV": {"300 K": [-0.19, -0.13, -0.07, -0.01], "600 K": [-0.43, -0.31, -0.19, -0.06], "900 K": [-0.67, -0.49, -0.31, -0.13]}, "conductivity_mass_in_electron_masses": {"300 K": [14, 14, 14, 15], "600 K": [23, 23, 23, 25], "900 K": [34, 34, 34, 36]}, "seebeck_mass_in_electron_masses": {"300 K": [9.2, 9.2, 9.1, 8.3], "600 K": [6.1, 6.1, 6.1, 5.6], "900 K": [4.5, 4.5, 4.5, 4.2]}, "highest_power_factor_over_relaxation_time_1e10_W_per_m_K2_s": {"300 K": 6.2, "600 K": 5.4, "900 K": 4.1}, "doping_at_that_power_factor_per_cm3": {"300 K": 9e+20, "600 K": 1e+21, "900 K": 1e+21}, "seebeck_coefficient_at_that_power_factor_microvolt_per_K": {"300 K": 193, "600 K": 219, "900 K": 230}, "gap_of_these_bands_eV": 5.31}, "ground_state": {"method": "r²SCAN", "program": "dft", "energy_above_hull_meV_per_atom": 0, "magnetic_order": "none"}, "notes_on_the_results": {"notes": ["The holes are so heavy that they may hop rather than move in bands, which the calculation assumes.", "The bands are r²SCAN's, corrected by a fit to HSE06's own levels at 36 k-points. Near the edges the fit misses a point that is left out of it by about 1 meV, on average.", "The bands have a gap of 5.31 eV, against a gap of 4.16 eV in r²SCAN with spin–orbit coupling.", "Within 0.3 eV of their top, the valence bands have maxima at Γ (one valley) and at the zone-boundary point k = (0, 0, 0.5) (one valley). Here k is in the reciprocal axes of the conventional cell. Valleys with a barrier of under 15 meV between them count as one. Where two bands cross, the interpolation can make the crossing look like a valley.", "The sums count the calculated bands' states within 1.2 eV of the band edges, with BoltzTraP2's limit on the Fermi function's argument (fd._FD_XMAX) set to 60. For the second set, our script finds the mean squared velocity at each energy in bins of 0.005 meV, on up to eight randomly shifted k-meshes.", "BoltzTraP2 interpolated the bands from 312 k-points that symmetry leaves distinct, and misses further points near the edges by about 1 meV. The crystal's lattice planes lie up to 10.0 Å apart, so each k-point near a band edge was put on a line of 12 across the zone, at right angles to those planes. As a check, the sums were repeated with lines of half as many, and with a Fourier series that is smoother from one line to the next, each time with other random shifts. That changes the given tables of Seebeck coefficients and conductivities by 4% or less, with a coefficient's size taken as at least 86 μV/K and at most 500.", "The highest power factor is sought among the dopings of 10¹⁷ to 10²¹ per cm³ that give the coefficient the carriers' own sign, and leave the Fermi level within 0.5 eV of the gap. At 600 and 900 K it is still rising at one of those limits."]}, "run_times": {"this_property": ["r²SCAN+SOC single point with band energies, 4 runs (24 atoms, 24 k-points): from 21 s (bands at 6 k-points) to 50 s (bands at 32 k-points) on 16 vCPUs, summing to 2.4 min.", "Gaussian-process model of a hybrid's correction to the bands, 3 runs: 1 to 2 s each on 4 vCPUs (AMD EPYC), summing to 4 s.", "HSE06+SOC single point with band energies, 3 runs (24 atoms, 12 k-points, light settings): from 82 s (bands at 9 k-points) to 2.5 min (bands at 12 k-points) on 32 vCPUs (Intel Xeon), summing to 5.5 min.", "r²SCAN+SOC single point with band energies, 3 runs (24 atoms, 24 k-points): from 94 s (bands at 65 k-points) to 1.9 min (bands at 66 k-points) on 16 vCPUs (Intel Xeon), summing to 5.3 min.", "BoltzTraP2, band interpolation and Boltzmann transport, 3 runs (24 atoms, 6 bands): from 12 s (223 irreducible k-points) to 13 s (312 irreducible k-points) on 4 vCPUs (Intel Xeon), summing to 37 s.", "BoltzTraP2, band interpolation and search for valleys (24 atoms, 6 bands, 121 irreducible k-points): 2 s on 4 vCPUs (Intel Xeon).", "Together these used 5.0 vCPU-hours."]}}